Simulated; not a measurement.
{"formula": "Ba2ZrVO6", "space_group": "I4/mmm", "property": "band gap", "method": {"name": "HSE06, without phonons or spin–orbit coupling", "program": "dft", "known_error": "In our tests on seven magnetic oxides of Ti or V, HSE06's gap was 0.9 to 2.2 eV wider than the measured one."}, "notes": ["Whether the gap is direct is judged in the zone of the magnetic cell, which is twice as large as the crystal's primitive cell and folds its bands.", "HSE06 can hold up moments and open a false gap in a compound that is really a metal, as many with one d electron or a mixed valence are.", "The remaining notes are on the crystal's structure and ground state.", "r²SCAN+U can choose the wrong magnetic order, or give one to a crystal that really has none.", "A U can give moments to a compound with one d electron that really has none, as it does the metal SrVO₃, and VO₂, whose ions really pair."], "caution": "The crystal's structure or ground state is in some doubt; see the notes after the results.", "structure": {"cell": {"a": 5.806, "c": 8.027}, "sites": [["Ba", "4d", 0, 0.5, 0.25], ["Zr", "2a", 0, 0, 0], ["V", "2b", 0, 0, 0.5], ["O", "4e", 0, 0, 0.2663], ["O", "8h", 0.2547, 0.2547, 0]], "relaxed_in": "r²SCAN+U (U = 1 eV on V)", "starting_structure": "a calculated one from the Alexandria database"}, "values": {"band_gap_eV": 2.26, "gap_type": "direct", "least_direct_gap_eV": 2.26, "sizes_of_the_largest_moments_within_atomic_spheres_μB": {"V": 0.78}}, "ground_state": {"method": "r²SCAN+U", "program": "dft", "energy_above_hull_meV_per_atom": 38, "band_gap_eV": 0.8, "magnetic_order": "antiferromagnetic"}, "notes_on_the_results": {"notes": ["The remaining notes are on the crystal's structure and ground state.", "The lowest calculated mixture of competing phases rests on the fitted energy of V, with which that metal's compounds are usually off by 0.1 eV for each of its atoms, and seldom by over 0.3. Alloys and other metal-rich compounds of V are left out in r²SCAN+U, and one of them might lower the mixture."]}, "run_times": {"this_property": ["HSE06 single point with band energies (20 atoms, 32 k-points, bands at 2 k-points, spin-polarised): 50 s on 16 vCPUs (AMD EPYC)."]}}